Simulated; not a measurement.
{"formula": "Ti5Ga2Te2", "space_group": "Cmce", "property": "relaxed structure and formation energy", "method": {"name": "r²SCAN", "program": "dft", "known_error": "On compounds other than oxides and halides in our tests, it missed measured formation enthalpies by 0.06 eV per atom and volumes by 1.6% on average. Its competing phases and elements may have used any of our builds. Put on one zero, their energies agreed within 0.13 meV per atom in nine of ten, but about one magnetic run in fifty ended in another state."}, "notes": ["A learned potential took the relaxation's first steps, and DFT finished it. No distortion of lower symmetry was looked for, except any that an order of spins or orbitals brings, so the crystal may be unstable against one.", "The values with spin–orbit coupling rest on a further run, with no atom moved and the spins started along c. All the others leave it out.", "The hull is built from a list of measured and predicted phases of these elements, in the same method. Most of those were relaxed by a learned potential and then loosely by DFT, which in a few left the potential's cell as it was.", "In our tests the cohesive energies of 22 transition metals missed by 0.4 eV per atom on average, and a compound carries its elements' errors in proportion.", "The states at the Fermi level are averaged over about 0.1 eV.", "A label such as Ti1 counts that element's sites, in the structure's order.", "Our list of phases has no other structure of this formula, so none was compared."], "caution": "Some of these results are doubtful; see the notes after them.", "values": {"formation_energy_eV_per_atom": -0.627, "energy_above_hull_meV_per_atom": 26, "cohesive_energy_eV_per_atom": 4.36, "band_gap_eV": 0.0, "states_at_fermi_level_per_eV_per_atom": 0.43, "unenhanced_sommerfeld_coefficient_mJ_per_K2_per_mol_of_atoms": 1.0, "density_g_per_cm3": 6.39, "volume_Å3_per_atom": 18.3, "magnetic_order": "antiferromagnetic", "kind_of_order_is_decided_in_this_method": true, "net_moment_μB_per_formula_unit": 0.0, "formation_energy_with_spin_orbit_eV_per_atom": -0.622, "band_gap_with_spin_orbit_eV": 0.0, "states_at_fermi_level_with_spin_orbit_per_eV_per_atom": 0.43, "dimensions_of_bonding": 3, "is_polar": false, "nearest_neighbours_Å": {"Ga–Ga": 2.56, "Ti–Ga": 2.63, "Ti–Te": 2.8}, "neighbours": {"Ti1": "4 Ga (2 at 2.71 and 2 at 2.72 Å), 2 Te at 2.82 Å and 8 Ti (4 at 3.09 and 4 at 3.11 Å)", "Ti2": "3 Ga (1 at 2.63, 1 at 2.68 and 1 at 2.69 Å), 3 Te (1 at 2.80, 1 at 2.82 and 1 at 2.84 Å) and 4 Ti at 3.09 to 3.43 Å", "Ga": "1 Ga at 2.56 Å and 8 Ti at 2.63 to 2.72 Å", "Te": "7 Ti (2 at 2.80, 3 at 2.82 and 2 at 2.84 Å)"}, "lowest_mixture_of_other_formulas": [{"formula": "Ti5Te4", "space_group": "I4/m", "share_of_atoms": 0.5, "formation_energy_eV_per_atom": -0.788, "structure_is_from": "the Materials Project"}, {"formula": "TiGa", "space_group": "P4/mmm", "share_of_atoms": 0.278, "formation_energy_eV_per_atom": -0.527, "structure_is_from": "the Materials Project"}, {"formula": "Ti5Ga3", "space_group": "I4/mcm", "share_of_atoms": 0.222, "formation_energy_eV_per_atom": -0.507, "structure_is_from": "the Materials Project"}], "energy_above_that_mixture_meV_per_atom": 26}, "structure": {"cell": {"a": 13.723, "b": 6.942, "c": 6.915}, "sites": [["Ti", "4a", 0, 0, 0], ["Ti", "16g", 0.1248, 0.1651, 0.3333], ["Ga", "8f", 0, 0.1312, 0.63], ["Te", "8d", 0.2057, 0, 0]], "relaxed_in": "r²SCAN", "before_relaxation": {"source": "a guess, made by putting other elements into another crystal's structure, and relaxing or resizing it with learned potentials", "space_group": "Cmce", "cell": {"a": 13.632, "b": 6.965, "c": 6.936}, "sites": [["Ti", "4a", 0, 0, 0], ["Ti", "16g", 0.123, 0.1693, 0.3287], ["Ga", "8f", 0, 0.1288, 0.628], ["Te", "8d", 0.2073, 0, 0]]}}, "notes_on_the_results": {"notes": ["Through its 2 Te, Ti1 shares corners with 12 Ti (Ti–Te–Ti 67 to 145°). Through its 3 Te, Ti2 shares edges with 2 Ti, and corners with 14 Ti (Ti–Te–Ti 67 to 145°). That count leaves out Ga.", "The formation energy is relative to ω-Ti (lower in r²SCAN than its usual form), α-Ga and trigonal Te.", "The relaxed crystal is itself among the listed phases, one built by analogy with a form of Sc₅Ga₂Te₂.", "Only some starts reach its moments, and DFT often gives such a metal moments that the real one lacks, so this one's may not be real."]}, "run_times": {"relaxation_and_ground_state": ["The learned potential PET-MAD, first guess at the structure, which DFT may not use (18 atoms): 19 s on 4 vCPUs (AMD EPYC).", "r²SCAN single point, 3 runs (18 atoms): from 17 s (96 k-points, light settings) to 38 s (36 k-points, spin-polarised) on 4 vCPUs (Intel Xeon), summing to 80 s.", "r²SCAN single point, 43 runs: from 9 s to 78 s (both of those: 18 atoms, 96 k-points, spin-polarised, light settings) on 16 vCPUs, summing to 23 min.", "r²SCAN relaxation, 3 runs (18 atoms, 128 k-points): from 13 s (6 steps) to 34 s (spin-polarised, 5 steps) on 16 vCPUs (AMD EPYC), summing to 60 s.", "r²SCAN single point with band energies (18 atoms, 300 k-points, bands at 127 k-points, spin-polarised): 1.9 min on 16 vCPUs (AMD EPYC).", "r²SCAN single point with density of states (18 atoms, 90 k-points, 720-point k-mesh for the density of states, spin-polarised): 60 s on 16 vCPUs (AMD EPYC).", "r²SCAN+SOC single point with density of states (18 atoms, 90 k-points, 720-point k-mesh for the density of states): 4.6 min on 16 vCPUs (Intel Xeon).", "Together these used 8.4 vCPU-hours."]}}